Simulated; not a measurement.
{"formula": "LiCuO", "space_group": "I4/mmm", "property": "Seebeck coefficient against doping and temperature", "of": {"carriers": "holes"}, "method": {"name": "Boltzmann equation at a constant relaxation time, on r²SCAN's bands with spin–orbit coupling", "program": "The DFT code and BoltzTraP2 26.3.1", "known_error": "In our only tests with gaps over 1 eV in r²SCAN, on three oxides and TiCoSb, whose gaps reach 2.2 eV, it fell short of all 14 measured coefficients, typically by a third."}, "notes": ["BoltzTraP2 interpolated the bands from 82 k-points that symmetry leaves distinct, and misses further points near the edges by about 1 meV.", "Each mass is that of one parabolic band with as many holes and the same conductivity or Seebeck coefficient.", "The values without an axis are for grains of all orientations side by side.", "While one sign of carrier conducts, the coefficient depends on how the relaxation time changes with energy, and not on its length. The second set of values has scattering in proportion to the density of states, which in doped crystals missed measurements by more, nearly always falling short, and sometimes had the wrong sign.", "Doping only moves the Fermi level in the static crystal's bands, which is crude at 10²¹ per cm³. Phonon drag and polarons are left out, and whether the crystal can be so doped or so heated isn't calculated.", "The remaining notes are on the crystal's structure and ground state.", "r²SCAN puts Cu's and Ag's filled d levels too high, so such a compound's gap is typically 0.8 to 1.5 eV too narrow, and can close."], "caution": "Some of these results are doubtful; see the notes after them.", "structure": {"cell": {"a": 8.394, "c": 3.824}, "sites": [["Li", "8i", 0.3518, 0, 0], ["Cu", "8h", 0.3412, 0.3412, 0], ["O", "8j", 0.1904, 0.5, 0]], "relaxed_in": "r²SCAN", "starting_structure": "a measured one from the Crystallography Open Database"}, "values": {"net_doping_per_cm3": [1e+18, 1e+19, 1e+20, 1e+21], "seebeck_coefficient_microvolt_per_K": {"300 K": [629, 431, 239, 86], "600 K": [731, 533, 337, 160], "900 K": [785, 599, 402, 216]}, "seebeck_coefficient_with_scattering_by_density_of_states_microvolt_per_K": {"300 K": [566, 368, 178, 25], "600 K": [664, 466, 270, 99], "900 K": [672, 544, 348, 175]}, "seebeck_coefficient_by_axis_microvolt_per_K": {"a": {"300 K": [623, 425, 232, 71], "600 K": [705, 506, 309, 122], "900 K": [744, 561, 363, 174]}, "c": {"300 K": [644, 446, 255, 113], "600 K": [774, 576, 381, 207], "900 K": [831, 642, 445, 255]}}, "conductivity_over_relaxation_time_1e18_per_ohm_m_s": {"300 K": [0.0084, 0.084, 0.82, 6.3], "600 K": [0.006, 0.059, 0.58, 4.8], "900 K": [0.0046, 0.046, 0.45, 4.1]}, "conductivity_over_relaxation_time_by_axis_1e18_per_ohm_m_s": {"a": {"300 K": [0.0088, 0.088, 0.84, 6.0], "600 K": [0.0055, 0.055, 0.53, 4.0], "900 K": [0.0037, 0.036, 0.35, 2.9]}, "c": {"300 K": [0.0077, 0.077, 0.76, 6.8], "600 K": [0.0068, 0.068, 0.68, 6.4], "900 K": [0.0065, 0.065, 0.65, 6.4]}}, "undoped_seebeck_coefficient_microvolt_per_K": {"900 K": -735}, "undoped_seebeck_coefficient_with_scattering_by_density_of_states_microvolt_per_K": {"900 K": -849}, "undoped_seebeck_coefficient_by_axis_microvolt_per_K": {"a": {"900 K": -784}, "c": {"900 K": -646}}, "undoped_conductivity_over_relaxation_time_1e18_per_ohm_m_s": {"900 K": 0.0012}, "undoped_conductivity_over_relaxation_time_by_axis_1e18_per_ohm_m_s": {"a": {"900 K": 0.0011}, "c": {"900 K": 0.0013}}, "undoped_carriers_of_each_sign_per_cm3": {"900 K": 2.7e+16}, "fermi_level_below_the_valence_band_top_eV": {"300 K": [-0.13, -0.07, 0.0, 0.1], "600 K": [-0.32, -0.2, -0.08, 0.06], "900 K": [-0.54, -0.36, -0.18, 0.01]}, "conductivity_mass_in_electron_masses": {"300 K": [3.3, 3.4, 3.5, 4.5], "600 K": [4.7, 4.7, 4.8, 5.8], "900 K": [6.1, 6.1, 6.2, 6.9]}, "seebeck_mass_in_electron_masses": {"300 K": [2.9, 2.9, 2.9, 3.0], "600 K": [3.2, 3.2, 3.2, 3.3], "900 K": [3.5, 3.5, 3.5, 3.7]}, "highest_power_factor_over_relaxation_time_1e10_W_per_m_K2_s": {"300 K": 5.7, "600 K": 12, "900 K": 19}, "doping_at_that_power_factor_per_cm3": {"300 K": 3e+20, "600 K": 1e+21, "900 K": 1e+21}, "seebeck_coefficient_at_that_power_factor_microvolt_per_K": {"300 K": 148, "600 K": 160, "900 K": 216}, "gap_of_these_bands_eV": 1.48}, "ground_state": {"method": "r²SCAN", "program": "dft", "energy_above_hull_meV_per_atom": 0, "magnetic_order": "none"}, "notes_on_the_results": {"notes": ["The undoped crystal's own electrons and holes change the coefficient by 10 μV/K or more up to 10¹⁸ per cm³ at 900 K, and the second set's often at heavier doping and lower temperature too. Those values hang on the gap, and on giving electrons and holes the same relaxation time. r²SCAN usually makes a gap too narrow. HSE06 gives these bands a gap of 2.29 eV.", "The bands have a gap of 1.48 eV, against a gap of 1.49 eV without spin–orbit coupling.", "Within 0.3 eV of their top, the valence bands have maxima at the zone-boundary point k = (1, 0, 0) (one valley) and at a point near k = (0, 0, 0.22) (2 valleys, 0.22 eV lower). Here k is in the reciprocal axes of the conventional cell. Valleys with a barrier of under 15 meV between them count as one.", "The undoped values hang on the gap, and the coefficient above all on the assumption that electrons and holes have the same relaxation time. At 900 K they hold only for a perfect crystal, since a real one's defects can outnumber so few carriers. At 900 K the coefficient can be tens of μV/K off, since the sums count no state over 18 kT from the Fermi level. At 300 and 600 K the gap is too wide for the sums to give them.", "The highest power factor is sought among the dopings of 10¹⁷ to 10²¹ per cm³ that give the coefficient the carriers' own sign, and leave the Fermi level within 0.5 eV of the gap. At 600 and 900 K it is still rising at one of those limits."]}, "run_times": {"this_property": ["r²SCAN+SOC single point with band energies, 3 runs (12 atoms, 81 k-points): from 7 s (bands at 14 k-points) to 11 s (bands at 66 k-points) on 16 vCPUs (AMD EPYC), summing to 27 s.", "BoltzTraP2, band interpolation and Boltzmann transport (12 atoms, 7 bands, 82 irreducible k-points): 6 s on 4 vCPUs (AMD EPYC).", "BoltzTraP2, band interpolation and search for valleys (12 atoms, 7 bands, 82 irreducible k-points): 4 s on 4 vCPUs (AMD EPYC).", "Together these used 7.9 vCPU-minutes."]}}